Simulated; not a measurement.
{"formula": "Zn5Ga4", "space_group": "I4/mmm", "property": "orbital make-up of the electronic states", "method": {"name": "r²SCAN, with Löwdin's projections of the states", "program": "our DFT code", "known_error": "In our tests on 61 crystals, our DFT code and VASP agreed within 0.05 eV on a centre and 1 point on a share nine times in ten, but another choice of orbitals often changes a share by 10 to 60% of itself, and typically moves a centre by 0.1 eV, or by 0.3 for an early metal's d and 0.7 for a metal's p."}, "notes": ["Our DFT code projects the states on free atoms' orbitals, made orthogonal by Löwdin's method, and our own script averages over energy, so counts and shares are approximate.", "A shell's centre is the mean energy of the middle 80% of its filled states, over all its element's atoms, and its marks are the means around their 10% and 90% points. Its count includes its share of the bonds, so a formally empty shell has one too.", "In our tests against measurement (in arXiv:1505.05245 and arXiv:2007.11150), r²SCAN put the d states of Zn and Cd 1.6 to 3.2 eV too high.", "Energies are from the Fermi level, and states are counted down to −17 eV. A shell may have gaps between its marks, so its centre is a mean and needn't be a level. Weight in a distant band can pull a mark far out, and the centre too.", "Densities of states are of both spins, and are converged to about 5%, except beside narrow peaks and in dips. Those at the Fermi level are averaged over about 0.1 eV, so beside a steep edge they take in its tail.", "The rest of the states lies in shells that aren't named, such as most elements' outer s, or in no orbital, as between the atoms. Most metals' empty p shells aren't projected on, so their neighbours' counts and shares take in part of that weight."], "values": {"filled_shells": {"Zn 3d": {"electrons_per_atom": 10.0, "centre_eV": -7.83, "lower_mark_eV": -8.4, "upper_mark_eV": -7.3}, "Ga 4s": {"electrons_per_atom": 1.3, "centre_eV": -6.23, "lower_mark_eV": -10.5, "upper_mark_eV": -1.3}, "Ga 4p": {"electrons_per_atom": 2.4, "centre_eV": -4.43, "lower_mark_eV": -9.2, "upper_mark_eV": -0.8}}, "states_at_the_fermi_level_per_eV_per_atom": 0.35, "mean_states_per_eV_per_atom_in_ranges_from_the_fermi_level": {"−1.5 to 0 eV": 0.29, "−0.3 to 0 eV": 0.3, "0 to 0.3 eV": 0.35, "0 to 1.5 eV": 0.34}, "shares_at_the_fermi_level_percent": {"Ga 4p": 42, "Ga 4s": 17, "Zn 3d": 1, "the rest": 39}, "states_at_the_fermi_level_per_eV_per_atom_of_its_element": {"Zn 3d": 0.009, "Ga 4s": 0.14, "Ga 4p": 0.34}}, "structure": {"cell": {"a": 10.805, "c": 2.531}, "sites": [["Zn", "2a", 0, 0, 0], ["Zn", "8h", 0.3327, 0.3327, 0], ["Ga", "8i", 0.3243, 0, 0]], "relaxed_in": "r²SCAN", "starting_structure": "a calculated one from the Alexandria database"}, "ground_state": {"method": "r²SCAN", "program": "our DFT code", "energy_above_hull_meV_per_atom": 113, "magnetic_order": "none"}, "notes_on_the_results": {"notes": ["Within 1.5 eV of the Fermi level the density of states, per eV and atom and averaged over about 0.1 eV, is highest (0.40) at +0.45 eV. Within 1.5 eV of the Fermi level it is lowest (0.25) at −0.35 eV."]}, "run_times": {"this_property": ["Our DFT code, r²SCAN single point with density of states (9 atoms, 14×14×14 k-mesh, 26×26×26 k-mesh for the density of states): 60 s on 16 vCPUs (AMD EPYC)."]}}